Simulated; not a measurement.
{"formula": "MoS2", "space_group": "P6_3/mmc", "property": "point defect", "of": {"defect": "interstitial Pd"}, "method": {"name": "HSE06 supercell at one k-point, with the atoms relaxed from where r²SCAN+rVV10 left them after a search in PBEsol, and corrected for its size, with r²SCAN+rVV10's changes of energy in a larger supercell of 114 atoms", "program": "VASP 6.6.1, with our DFT code for the band gap and the permittivities, and pydefect 0.10.1 for the correction", "known_error": "Twelve levels of V to Ni in five semiconductors, none an oxide or halide, lay 0.2 eV too near the valence band on average and up to 0.75; those tests had no larger supercell, no relaxation in the hybrid and no 4d or 5d guest. This method failed a later check on impurities of many sorts, though it would have passed without the cases in Ge. It missed 11 of 52 measured levels, and we allowed at most a fifth. With each missed one put at a band edge, it was off by 17% of the gap on average, and a guess of mid-gap by 24%. That leaves out 54 more, which it hadn't settled or hadn't been run for. Of the 33 in hosts other than Ge it missed 2, and was off by 9%, against that guess's 24%."}, "notes": ["Charges from +4 to 0 were calculated, in a supercell of 54 atoms whose images lie 9.5 Å apart. There, at one mean-value k-point, away from Γ, VASP relaxed 14 defect structures with PBEsol, and then, with r²SCAN+rVV10, the best at each charge that the defect held. A relaxation stops, often at its first step in the second functional, once it is predicted to gain under 4 meV more in the first or 8 meV in the second, and that gain is counted. One that runs out of steps may have up to 50 meV left. The size correction (after Kumagai and Oba) uses a static permittivity of 5.8 to 14.8 by axis.", "Each charge's spin was chosen at a k-point that splits degenerate levels, and in PBEsol unless another came close there, so a higher one may be the true one. Only its likeliest places were calculated, so a lower one may have been missed. Only the nearest neighbours are listed, so longer bonds may be left out."], "caution": "Some of these results are doubtful; see the notes after them.", "values": {"host_band_gap_eV": 1.45, "stable_charges": [0], "further_charges_may_be_stable": true, "transition_levels": []}, "structure": {"cell": {"a": 3.173, "c": 12.435}, "sites": [["Mo", "2c", "1/3", "2/3", 0.25], ["S", "4f", "1/3", "2/3", 0.6249]], "relaxed_in": "r²SCAN+rVV10", "starting_structure": "a measured one from the Crystallography Open Database"}, "ground_state": {"method": "r²SCAN+rVV10", "program": "our DFT code", "energy_above_hull_meV_per_atom": 0, "magnetic_order": "none"}, "notes_on_the_results": {"notes": ["VASP then relaxed the perfect cell and three of the defect's structures in HSE06, on the same lattice but without dispersion forces. The perfect cell's atoms moved by up to 0.02 Å, which gained 0.19 eV, and the defect's structures were given the same moves beforehand. The valence-band top is the perfect cell's highest level, moved by r²SCAN's step from its k-point to the true top. The gap of 1.45 eV is HSE06's by our DFT code on r²SCAN's structure, less the 0.02 eV by which relaxing narrowed it at the cell's k-point.", "A charge of +1 isn't counted, since its last carriers may belong to the host, and stay near the defect only in so small a cell. But it may be a real state of the defect.", "With r²SCAN+rVV10, VASP also relaxed the states that are stable or nearly so in a larger supercell, of 114 atoms whose images lie 13.8 Å apart, and corrected them likewise. That changed their energies by +0.25 eV at +2, +0.11 eV at +1 and +0.05 eV at 0. HSE06 wasn't run in that cell, and its energies at those charges are given the same changes.", "As the Fermi level rises through the gap, the defect's charge seems to go from +1 to 0. (+1/0) isn't settled, and came out 0.04 eV above the valence-band top and 1.42 eV below the conduction-band bottom. No negative state was found to be stable in the gap.", "Counting from the valence-band top, the study from r²SCAN+rVV10's energies, in HSE06's gap of 1.47 eV on r²SCAN's structure, has no level in the gap.", "At a charge of +1, with one unpaired electron, it has 4 S at 2.21 to 2.32 Å. At a charge of 0, it has 4 S at 2.21 to 2.33 Å.", "The defect's own relaxation in HSE06 gained 0.01 eV at +2, 0.01 eV at +1 and 0.01 eV at 0.", "Where Pd has a partly filled d or f shell, its levels are less sure, since its starting structures and spins come from semilocal functionals, and a hybrid too can misplace such a shell. No run was made at a negative charge, since the search stops where PBEsol shows no level of the defect's own for more electrons, so such a state isn't ruled out.", "The functionals r²SCAN+rVV10, HSE06 and DD-RSH-CAM agree that this defect stays neutral, with no donor or acceptor level. Further charges may be stable in each. These results aren't independent: each hybrid starts from r²SCAN+rVV10's structures and spins and tries no other charge, and r²SCAN+rVV10 takes HSE06's band edges.", "Across a series of dopants between the atoms in this crystal, r²SCAN+rVV10 and HSE06 mostly agree on the trend of the levels that both give as values. Among 18 dopants, 64 pairs of those levels have the same charges and lie at least 5% of the gap apart in some functional, and both put 55 of these pairs in the same order. That leaves out any level that one of them doesn't settle, on which they may agree less. On whether a dopant can turn positive, negative, both or neither anywhere in the gap, they agree for 22 of the 23 whose stable charges both give. DD-RSH-CAM has too few of those levels to be compared.", "The remaining notes are on the crystal's structure and ground state.", "At its size, the gap in r²SCAN+rVV10 is typically 20 to 40% too narrow, by our tests, and can be under half the real one."]}, "run_times": {"this_property": ["Our DFT code, r²SCAN single point, 2 runs (6 atoms): 4 s (98 k-points) and 9 s (432 k-points) on 4 vCPUs (Intel Xeon).", "Our DFT code, r²SCAN single point with band energies, 4 runs (6 atoms): from 7 s (98 k-points, bands at 8 k-points) to 11 s (98 k-points, bands at 79 k-points) on 4 vCPUs (Intel Xeon), summing to 34 s.", "Our DFT code, HSE06 single point with band energies (6 atoms, 243 k-points, bands at 4 k-points): 47 s on 16 vCPUs (Intel Xeon).", "Our DFT code, r²SCAN DFPT Γ-point phonons, permittivity and Born charges with their ground state (6 atoms, 243 k-points, further k-points of its own for the field's response): 12 s on 16 vCPUs (Intel Xeon).", "pydefect, finite-size charge corrections, 17 runs: 3 s each on 4 vCPUs (AMD EPYC), summing to 51 s.", "Its runs, timed or not, include those on the perfect crystal, and the semilocal search for the defect's structures."]}}